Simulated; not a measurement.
{"formula": "KCu4S3", "space_group": "P4/mmm", "property": "optical response and colour of a metal", "method": {"name": "r²SCAN", "program": "dft", "known_error": "In our tests on 21 metals, its reflectance near 633 nm missed the measured one by 4 percentage points in the median, but by 19 to 28 in copper, TiN and AuAl₂, and in an earlier test by 38 in VN."}, "notes": ["The spectrum is that of independent particles, without local fields or spin–orbit coupling. The free electrons' damping isn't calculated, but taken as 0.1 eV. The transitions between bands are smeared by 0.1 eV, and their lifetimes, which would smooth peaks and dips, are left out.", "A reflectance is a flat surface's at normal incidence, and the colour is that of its mirror reflection in daylight. They and ε are means over polarisations. The film is free-standing and has that mean ε, and the sunlight is AM1.5G. The sphere is far smaller than the wavelength, and a value for a range is a mean over photon energy. The dip is the lowest clear local minimum from 390 to 750 nm, and its place is only rough.", "r²SCAN puts the filled d bands of Cu too high, so any transitions from them begin too low, in a true metal by some tenths of an eV.", "The lowest plasmon is taken as the first energy at which ε₁ rises through zero with an ε₂ under 2, or under 5 if that zero is sharp. The strongest peak of energy loss can lie far higher."], "structure": {"cell": {"a": 3.849, "c": 9.335}, "sites": [["K", "1a", 0, 0, 0], ["Cu", "4i", 0, 0.5, 0.3402], ["S", "1b", 0, 0, 0.5], ["S", "2h", 0.5, 0.5, 0.2062]], "relaxed_in": "r²SCAN", "starting_structure": "a calculated one from the Materials Project"}, "values": {"unscreened_plasma_energy_of_free_electrons_eV": 2.19, "least_unscreened_plasma_energy_over_polarisations_eV": 1.14, "polarisation_of_plasmon_and_onset": "across c", "lowest_plasmon_eV": 1.02, "interband_onset_eV": null, "width_of_clear_window_above_plasmon_eV": 0.24, "reflectance_percent": {"450 nm": 17, "550 nm": 21, "633 nm": 15, "650 nm": 13}, "permittivity_at_633_nm": {"ε1": 4.9, "ε2": 1.0}, "dip_in_reflectance": {"wavelength_nm": 670, "reflectance_percent": 12}, "interband_ε2": {"0.5 eV": 7.0, "0.75 eV": 2.0, "1 eV": 2.4, "1.25 eV": 1.8, "1.5 eV": 2.8, "2 eV": 1.0, "3 eV": 1.5, "5 eV": 8.8}, "colour_CIELAB": {"L*": 51, "a*": -5, "b*": 3, "C*": 6}, "sunlight_absorbed_by_an_opaque_piece_percent": 76, "daylight_through_a_10_nm_film_percent": 75, "width_of_hyperbolic_range_eV": 0.0, "absorption_of_a_small_sphere_in_water_um2_per_um3": {"400 to 700 nm": 5.7, "700 to 1350 nm": 8.4}, "mean_interband_ε2_from_800_to_2500_nm": 2.6}, "ground_state": {"method": "r²SCAN", "program": "dft", "energy_above_hull_meV_per_atom": 3, "magnetic_order": "none"}, "notes_on_the_results": {"notes": ["The free electrons' plasma energy is 2.19 eV (2.6 across c and 1.1 along c). The plasmon is given for light polarised across c, where the crystal conducts best. With the transitions between bands, the lowest plasmon lies at 1.02 eV, where that polarisation's ε₁ rises through zero and ε₂, with the free electrons' part, is 0.89. By axis, the lowest plasmons are: 1.02 eV across c and 1.31 eV (a zero at 0.78 eV is too damped) along c.", "Up to 8 eV, the mean ε₂ of the transitions between bands has local peaks of 3.3 at 1.6 eV, 3.0 at 2.3 eV and 8.8 at 5.0 eV. For light polarised across c, the ε₂ of the transitions between bands is already over 1 at 0.3 eV, the lowest energy that is looked at, so no onset is given. But it falls under 1 higher up. Counting only energies below 5 eV, it stays there longest from 0.64 eV, and that stretch ends at 1.26 eV. It stays under 1 from the plasmon up to 1.26 eV, which is a clear window of 0.24 eV.", "Between 0.5 and 5 eV, a small sphere of it in water absorbs with its most prominent peak at 0.87 eV, where its cross-section for each volume is 52 μm² per μm³ and ε is −3.4 + 1.3i for the polarisation that absorbs most. The sphere's plasmon needs ε₁ near −3.5 and a small ε₂.", "From 6.15 eV to 6.43 eV, ε₁ is negative for one polarisation and positive for another, and that is the widest of several such stretches. But to count as hyperbolic it has to be larger in size than ε₂ in both, and no such range is 0.05 eV wide. Within that stretch it comes nearest at 6.28 eV, where ε is −0.57 + 6.5i across c and 1.9 + 5.0i along c."]}, "run_times": {"this_property": ["r²SCAN single point with independent-particle optics (8 atoms, 432 k-points, 42 empty bands): 7.0 min on 4 vCPUs (AMD EPYC)."]}}